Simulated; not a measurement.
{"formula": "TiVRu2", "space_group": "P4/mmm", "property": "Mössbauer parameters", "of": {"nucleus": "99Ru"}, "method": {"name": "r²SCAN", "program": "dft", "known_error": "In our tests its isomer shifts missed 11 measured ones by 0.06 mm/s on average, of a range of 1.9."}, "notes": ["The parameters are for atoms at rest. Velocities are for the γ ray of 89.4 keV. The coupling is eQVzz, for the excited level's tabulated quadrupole moment Q of +231 mb (Stone, IAEA, INDC(NDS)-0833, 2021).", "The hyperfine field rests on the calculated magnetic order, leaves out its orbital and dipolar parts, which can be as large, and isn't given as a value. In our tests on two oxides, with parallel spins, it was 0.9 and 2.9 times the measured one.", "The isomer shift is against Ru metal, from the density at the nucleus by a straight line that is fitted to the measured shifts of 11 sites. Four of those are complex ions, which we calculated in salts of our own choice. We haven't compared this nucleus's calculated couplings with measured ones.", "The gradients are those of the magnetic state, whose order, uneven filling of the orbitals or slight distortion can give a site a gradient or an asymmetry that the structure's symmetry forbids.", "The remaining notes are on the crystal's structure and ground state.", "r²SCAN can give a metal moments that are too large, or that the real one lacks, and can choose the wrong order."], "caution": "The crystal's structure or ground state is in some doubt; see the notes after the results.", "values": {"sites": {"Ru": {"isomer_shift_mm_per_s": 0.05, "quadrupole_coupling_mm_per_s": 0.16, "Vzz_1e21_V_per_m2": 2.01, "asymmetry": 0.14, "Vzz_axis": "at right angles to c", "contact_hyperfine_field_T": null}}}, "structure": {"cell": {"a": 4.288, "c": 3.022}, "sites": [["Ti", "1a", 0, 0, 0], ["V", "1c", 0.5, 0.5, 0], ["Ru", "2e", 0, 0.5, 0.5]], "relaxed_in": "r²SCAN", "starting_structure": "a calculated one from the Alexandria database"}, "ground_state": {"method": "r²SCAN", "program": "dft", "energy_above_hull_meV_per_atom": 27, "magnetic_order": "ferromagnetic", "kind_of_order_is_decided_in_this_method": false}, "notes_on_the_results": {"notes": ["At Ru the calculation gives a contact hyperfine field of −3.1 T, counted as positive along the crystal's net spin moment.", "By Löwdin's projections, Ru's d orbitals hold 7.39 electrons, and dxy + dx²−y² − (dxz + dyz)/2 − dz² is −0.05, with z along the axis of Vzz. These counts move charge from anions to cations, so they compare only between sites with like neighbours, and to about 0.03 electron. A positive imbalance makes Vzz more positive, but uneven p orbitals, which aren't counted, often outweigh it.", "The remaining notes are on the crystal's structure and ground state.", "The magnetic order is undecided, since the lowest states are too close to rank with confidence."]}, "run_times": {"this_property": ["r²SCAN single point with electric field gradients, 2 runs (4 atoms, spin-polarised): 39 s (7,056 k-points) and 1.9 min (17,576 k-points) on 16 vCPUs (Intel Xeon).", "r²SCAN single point (4 atoms, 3,840 k-points, spin-polarised): 2.6 min on 4 vCPUs (Intel Xeon).", "Together these used 51 vCPU-minutes."]}}